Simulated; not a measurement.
{"formula": "C11H15NO5", "space_group": "P-1", "property": "Bader charges", "method": {"name": "r²SCAN+rVV10, with Bader's analysis of the density", "program": "our DFT code", "known_error": "In our tests on over 100 crystals, our DFT code's and VASP's mean charges of an element differed by 0.01 e in the median, and by about 0.3 e at most, in perchlorates, where our DFT code's match a calculation with all the electrons."}, "notes": ["Sites are numbered by element in the order of the structure's list, and are given only where an element's atoms differ by 0.05 e or more.", "A Bader charge is not an oxidation state: in a salt it's usually smaller, and in an alloy it also counts how the atoms share the space.", "Our own script averages the atoms' charges, and gives any maximum of the density on a bond between two like atoms of a non-metal or metalloid to those atoms.", "The remaining notes are on the crystal's structure and ground state.", "In a crystal of molecules, the gap in r²SCAN+rVV10 was typically 35 to 45% narrower than by G₀W₀ in our tests."], "structure": {"cell": {"a": 6.116, "b": 7.098, "c": 13.371, "alpha": 77.8, "beta": 77.42, "gamma": 82.24}, "sites": [["C", "2i", 0.0485, 0.1726, 0.0909], ["C", "2i", 0.0455, 0.2784, 0.4088], ["C", "2i", 0.1397, 0.0283, 0.172], ["C", "2i", 0.1626, 0.2064, 0.9922], ["C", "2i", 0.1597, 0.6521, 0.0687], ["C", "2i", 0.1778, 0.674, 0.627], ["C", "2i", 0.2775, 0.4707, 0.6142], ["C", "2i", 0.2672, 0.6704, 0.7968], ["C", "2i", 0.2823, 0.6837, 0.9729], ["C", "2i", 0.3371, 0.8276, 0.5731], ["C", "2i", 0.4675, 0.8837, 0.2317], ["H", "2i", 0.019, 0.2788, 0.4922], ["H", "2i", 0.1194, 0.1351, 0.3952], ["H", "2i", 0.1631, 0.3843, 0.3662], ["H", "2i", 0.169, 0.3636, 0.664], ["H", "2i", 0.2262, 0.5999, 0.1391], ["H", "2i", 0.2602, 0.9696, 0.5879], ["H", "2i", 0.2912, 0.4576, 0.5331], ["H", "2i", 0.3316, 0.142, 0.9684], ["H", "2i", 0.3715, 0.8311, 0.4892], ["H", "2i", 0.3845, 0.9042, 0.31], ["H", "2i", 0.3573, 0.0868, 0.7837], ["H", "2i", 0.4444, 0.4414, 0.6331], ["H", "2i", 0.4542, 0.7364, 0.2233], ["H", "2i", 0.4636, 0.6618, 0.9565], ["H", "2i", 0.4963, 0.7962, 0.5998], ["O", "2i", 0.0265, 0.9277, 0.2441], ["O", "2i", 0.0738, 0.3141, 0.9114], ["O", "2i", 0.1124, 0.6844, 0.739], ["O", "2i", 0.3645, 0.0216, 0.1558], ["O", "2i", 0.4617, 0.6007, 0.779], ["N", "2i", 0.1773, 0.7465, 0.8858]], "relaxed_in": "r²SCAN+rVV10", "starting_structure": "a measured one from the Crystallography Open Database"}, "values": {"mean_charges_e": {"C": 0.58, "H": 0.06, "O": -1.19, "N": -1.29}, "charges_of_unlike_sites_e": {"C1": 0.42, "C2": -0.01, "C3": 1.68, "C4": 0.53, "C5": 0.42, "C6": 0.45, "C7": -0.03, "C8": 2.14, "C9": 0.39, "C10": -0.02, "C11": 0.4, "H1": 0.02, "H2": 0.02, "H3": 0.04, "H4": 0.05, "H5": 0.15, "H6": 0.04, "H7": 0.01, "H8": 0.13, "H9": 0.01, "H10": 0.04, "H11": 0.09, "H12": 0.03, "H13": 0.08, "H14": 0.13, "H15": 0.04, "O1": -1.22, "O2": -1.16, "O3": -1.15, "O4": -1.15, "O5": -1.25}, "mean_basin_volumes_Å3": {"C": 8.1, "H": 6.5, "O": 15.0, "N": 10.8}}, "ground_state": {"method": "r²SCAN+rVV10", "program": "our DFT code", "energy_above_hull_meV_per_atom": 234, "magnetic_order": "none"}, "notes_on_the_results": {"notes": ["The remaining notes are on the crystal's structure and ground state.", "Its volume ends 5% smaller than in the measured structure from which it began. The calculation leaves out thermal and zero-point expansion."]}, "run_times": {"this_property": ["Our DFT code, r²SCAN+rVV10 single point with Bader charges (64 atoms, 90 k-points): 59 s on 16 vCPUs (Intel Xeon)."]}}